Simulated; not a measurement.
{"formula": "LiPr(SO4)2", "space_group": "P2_1/c", "property": "refractive index and optical absorption", "method": {"name": "r²SCAN by independent particles, moved to HSE06's gap, without excitons, local fields, phonons or spin–orbit coupling", "program": "our DFT code", "known_error": "We have no test with 4f electrons held in the core, and in our tests on 54 other crystals with direct gaps over 1.2 eV, it missed the refractive index measured below the gap by 3% on average."}, "notes": ["The 4f electrons of Pr are held in the core, so every transition from or to them is missing, and the real crystal can absorb light below these onsets.", "The onsets share the error of HSE06's gap. In our tests on 19 crystals other than halides to which it gave over 6 eV, HSE06 missed the measured gap, mostly an edge of absorption, by 0.65 eV on average, and was usually too narrow.", "The remaining notes are on the crystal's structure and ground state.", "Pr is calculated as trivalent, with its 4f electrons held in the core, so their moment and levels are left out. Its PAW file is pslibrary's, regenerated with an added f projector that was set by agreement with VASP.", "Pr's filled 4f level can really lie above the anions' bands, and narrow the gap greatly.", "The gap in r²SCAN is usually too narrow, unless a real 4f level lies inside it."], "values": {"refractive_index_at_long_wavelengths": 1.63, "electronic_permittivity": 2.66, "refractive_index_at_589_nm": 1.65, "refractive_index_at_589_nm_by_polarisation": {"at 24° from c": 1.63, "along b": 1.65, "at 39° from a": 1.66}, "birefringence_at_long_wavelengths": 0.019, "birefringence_at_589_nm": 0.021, "abbe_number": 70, "onset_of_direct_absorption_at_1_per_μm_eV": 7.35, "onset_above_band_gap_eV": 0.16, "onset_of_direct_absorption_at_10_per_μm_eV": 7.86, "direct_absorption_at_589_nm_per_μm": 0, "efficiency_of_an_ideal_solar_cell_0.5_μm_thick_by_direct_absorption_percent": 0.0}, "structure": {"cell": {"a": 13.745, "b": 6.714, "c": 7.057, "beta": 104.73}, "sites": [["Li", "4e", 0.0543, 0.2431, 0.0087], ["Pr", "4e", 0.3145, 0.612, 0.1603], ["S", "4e", 0.1155, 0.5974, 0.801], ["S", "4e", 0.3952, 0.0712, 0.2005], ["O", "4e", 0.0159, 0.6885, 0.7799], ["O", "4e", 0.12, 0.0101, 0.1248], ["O", "4e", 0.1422, 0.032, 0.4796], ["O", "4e", 0.1956, 0.7442, 0.3431], ["O", "4e", 0.3371, 0.2439, 0.6771], ["O", "4e", 0.3623, 0.5554, 0.5215], ["O", "4e", 0.3713, 0.5541, 0.8571], ["O", "4e", 0.4976, 0.612, 0.2583]], "relaxed_in": "r²SCAN", "starting_structure": "a measured one from the Crystallography Open Database"}, "ground_state": {"method": "r²SCAN", "program": "our DFT code", "energy_above_hull_meV_per_atom": 0, "magnetic_order_without_4f_moments": "none"}, "notes_on_the_results": {"notes": ["Every transition is moved up by 1.20 eV, which makes the least direct gap 7.22 eV, as in HSE06. The band gap in HSE06 is 7.19 eV, and without phonons nothing is absorbed between the two.", "The transition across r²SCAN's least direct gap, at Γ, is weak: its Kane energy 2|p|²/m is 0.07 eV, as a mean over polarisations. The first transition at that point whose mean Kane energy is 1 eV or more lies 0.90 eV higher.", "Some polarisation reaches 1 per μm at 7.26 eV, and at 7.54 eV all of them do, a spread of 0.28 eV. The first polarisation lies perpendicular to the bc plane and the last along b, 90° apart.", "Up to 14 eV, the mean ε₂, smoothed by 0.1 eV, has peaks of 1.7 at 8.6 eV and 3.9 at 11.9 eV."]}, "run_times": {"this_property": ["Our DFT code, HSE06 single point with band energies (48 atoms, 12 k-points, bands at 7 k-points): 8.8 min on 16 vCPUs (Intel Xeon).", "Our DFT code, r²SCAN single point with independent-particle optics (48 atoms, 32 k-points, 16-point k-mesh for the optics, 315 bands, k·p interpolation between the k-points): 69 s on 16 vCPUs (AMD EPYC).", "Our DFT code, r²SCAN single point with independent-particle optics (48 atoms, 32 k-points, 1 k-point for the optics, 115 empty bands): 28 s on 16 vCPUs (AMD EPYC).", "Together these used 2.8 vCPU-hours."]}}